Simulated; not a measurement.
{"formula": "Ti2FeCoPt2Al2", "space_group": "P-4m2", "property": "relaxed structure and formation energy", "method": {"name": "r²SCAN", "program": "dft", "known_error": "On magnetic metals in our tests, it missed measured formation enthalpies by 0.08 eV per atom and volumes by 2% on average. Its competing phases and elements may have used any of our builds. Put on one zero, their energies agreed within 0.13 meV per atom in nine of ten, but about one magnetic run in fifty ended in another state."}, "notes": ["A learned potential took the relaxation's first steps, and DFT finished it. No distortion of lower symmetry was looked for, except any that an order of spins or orbitals brings, so the crystal may be unstable against one.", "The values with spin–orbit coupling rest on a further run, with no atom moved and the spins started along c. All the others leave it out.", "The hull is built from a list of measured and predicted phases of these elements, in the same method. Most of those were relaxed by a learned potential and then loosely by DFT, which in a few left the potential's cell as it was.", "In our tests the cohesive energies of 22 transition metals missed by 0.4 eV per atom on average, and a compound carries its elements' errors in proportion.", "The states at the Fermi level are averaged over about 0.1 eV.", "A label such as Pt1 counts that element's sites, in the structure's order.", "Our list of phases has no other structure of this formula, so none was compared.", "r²SCAN puts the magnetic metals Cr, Fe and Co too low in energy beside many of their compounds, so one that has been made can seem unstable, most of all where that element is among its competing phases. In our tests, the formation energies of CoSb, Co₂P, Zr₂Co, HfCo₂, FeGe, FeSi and Cr₃Si lay about 0.1 to 0.2 eV per atom above measured ones, but those of Pt's alloys with Cr or Fe (CrPt₃, FePt, FePt₃ and Fe₃Pt) lay about as far below.", "r²SCAN can give a metal moments that are too large, or that the real one lacks, and can choose the wrong order."], "values": {"formation_energy_eV_per_atom": -0.821, "energy_above_hull_meV_per_atom": 0, "cohesive_energy_eV_per_atom": 5.48, "band_gap_eV": 0.0, "states_at_fermi_level_per_eV_per_atom": 0.36, "unenhanced_sommerfeld_coefficient_mJ_per_K2_per_mol_of_atoms": 0.86, "density_g_per_cm3": 9.74, "volume_Å3_per_atom": 13.95, "magnetic_order": "ferrimagnetic", "kind_of_order_is_decided_in_this_method": true, "net_moment_μB_per_formula_unit": 0.22, "formation_energy_with_spin_orbit_eV_per_atom": -0.818, "band_gap_with_spin_orbit_eV": 0.0, "states_at_fermi_level_with_spin_orbit_per_eV_per_atom": 0.35, "dimensions_of_bonding": 3, "is_polar": false, "nearest_neighbours_Å": {"Ti–Fe": 2.62, "Ti–Pt": 2.62, "Co–Al": 2.63, "Pt–Al": 2.63}, "neighbours": {"Ti": "2 Fe at 2.62 Å, 4 Pt (2 at 2.62 and 2 at 2.64 Å), 2 Co at 2.64 Å and 6 Al (1 at 3.02, 4 at 3.03 and 1 at 3.06 Å)", "Fe": "4 Ti at 2.62 Å, 4 Al at 2.63 Å and 6 Pt (4 at 3.03 and 2 at 3.04 Å)", "Co": "4 Al at 2.63 Å, 4 Ti at 2.64 Å and 6 Pt (4 at 3.03 and 2 at 3.04 Å)", "Pt1": "4 Ti at 2.62 Å, 4 Al at 2.63 Å, 4 Fe at 3.03 Å and 2 Co at 3.04 Å", "Pt2": "4 Al at 2.63 Å, 4 Ti at 2.64 Å, 4 Co at 3.03 Å and 2 Fe at 3.04 Å", "Al": "2 Co at 2.63 Å, 4 Pt at 2.63 Å, 2 Fe at 2.63 Å and 6 Ti (1 at 3.02, 4 at 3.03 and 1 at 3.06 Å)"}, "lowest_mixture_of_other_formulas": [{"formula": "TiPtAl", "space_group": "P-62c", "share_of_atoms": 0.646, "formation_energy_eV_per_atom": -0.994, "structure_is_by_analogy": true}, {"formula": "Fe9Co7", "space_group": "Pm-3m", "share_of_atoms": 0.222, "formation_energy_eV_per_atom": -0.205, "structure_is_from": "the Materials Project"}, {"formula": "Co2TiAl", "space_group": "Fm-3m", "share_of_atoms": 0.056, "formation_energy_eV_per_atom": -0.604, "structure_is_from": "the Materials Project"}, {"formula": "TiPt", "space_group": "P2_1/m", "share_of_atoms": 0.042, "formation_energy_eV_per_atom": -1.005, "structure_is_by_analogy": true}, {"formula": "Pt2Al3", "space_group": "P-3m1", "share_of_atoms": 0.035, "formation_energy_eV_per_atom": -1.083, "structure_is_from": "the Materials Project"}], "energy_above_that_mixture_meV_per_atom": -20}, "structure": {"cell": {"a": 4.286, "c": 6.075}, "sites": [["Ti", "2g", 0, 0.5, 0.2469], ["Fe", "1a", 0, 0, 0], ["Co", "1c", 0.5, 0.5, 0.5], ["Pt", "1b", 0.5, 0.5, 0], ["Pt", "1d", 0, 0, 0.5], ["Al", "2g", 0, 0.5, 0.7499]], "relaxed_in": "r²SCAN", "before_relaxation": {"source": "a calculated one from the Open Quantum Materials Database", "space_group": "P-4m2", "cell": {"a": 4.284, "c": 6.063}, "sites": [["Ti", "2g", 0, 0.5, 0.2497], ["Fe", "1a", 0, 0, 0], ["Co", "1c", 0.5, 0.5, 0.5], ["Pt", "1b", 0.5, 0.5, 0], ["Pt", "1d", 0, 0, 0.5], ["Al", "2g", 0, 0.5, 0.7498]]}}, "notes_on_the_results": {"notes": ["The formation energy is relative to ω-Ti (lower in r²SCAN than its usual form), ferromagnetic bcc Fe, ferromagnetic fcc Co (lower in r²SCAN than its usual form), fcc Pt and fcc Al."]}, "run_times": {"relaxation_and_ground_state": ["The learned potential PET-OMat, first guess at the structure, which DFT may not use (8 atoms): 9 s on 4 vCPUs (AMD EPYC).", "r²SCAN single point, 10 runs (8 atoms): from 10 s (392 k-points, light settings) to 34 s (768 k-points, spin-polarised) on 4 vCPUs (AMD EPYC), summing to 3.3 min.", "r²SCAN single point, 11 runs (spin-polarised): from 14 s (16 atoms, 200 k-points, light settings) to 46 s (16 atoms, 384 k-points) on 16 vCPUs (AMD EPYC), summing to 4.5 min.", "r²SCAN relaxation, 3 runs (spin-polarised): from 13 s (8 atoms, 360 k-points, 4 steps) to 67 s (16 atoms, 384 k-points, 4 steps) on 16 vCPUs (AMD EPYC), summing to 95 s.", "r²SCAN single point, 3 runs (8 atoms, spin-polarised, light settings): from 31 s (384 k-points) to 47 s (400 k-points) on 4 vCPUs (AMD EPYC), summing to 1.8 min.", "r²SCAN single point with band energies (8 atoms, 768 k-points, bands at 193 k-points, spin-polarised): 20 s on 16 vCPUs (AMD EPYC).", "r²SCAN single point with density of states (8 atoms, 245 k-points, 1,960-point k-mesh for the density of states, spin-polarised): 13 s on 16 vCPUs (AMD EPYC).", "r²SCAN+SOC single point with density of states (8 atoms, 245 k-points, 1,960-point k-mesh for the density of states): 42 s on 16 vCPUs (AMD EPYC).", "Together these used 2.3 vCPU-hours."]}}